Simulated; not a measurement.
{"formula": "Sr(SH)2", "space_group": "P-3m1", "property": "spin–orbit splittings at the band edges", "method": {"name": "r²SCAN with spin–orbit coupling", "program": "dft", "known_error": "In our tests on 11 semiconductors with no atom heavier than tellurium, r²SCAN's split-off energies were typically 5% under the measured ones (in Carrier and Wei, arXiv:cond-mat/0403409), while its gaps are usually too narrow, and its spin splittings have had only one test against measurement (Sakano et al., arXiv:1205.3005)."}, "notes": ["The bands, and so the gap, were made self-consistent with spin–orbit coupling, with no atom moved.", "The crystal has an inversion, which with time reversal keeps every level twofold, so no band's spins are split.", "The remaining notes are on the crystal's structure and ground state.", "The gap in r²SCAN+rVV10 is typically 20 to 30% too narrow, by our tests."], "structure": {"cell": {"a": 4.621, "c": 5.838}, "sites": [["Sr", "1a", 0, 0, 0], ["H", "2d", "1/3", "2/3", 0.4661], ["S", "2d", "1/3", "2/3", 0.236]], "relaxed_in": "r²SCAN+rVV10", "starting_structure": "a calculated one, made by putting other elements into a structure from the Materials Project or the Crystallography Open Database and relaxing it with the learned potential PET-OMat"}, "values": {"r²SCAN_gap_without_the_coupling_eV": 3.84, "r²SCAN_gap_with_the_coupling_eV": 3.81, "valence_top_at": "Γ", "conduction_bottom_at": "M", "valence_spin_splitting_meV": 0, "valence_spin_splitting_coefficient_α_eV_Å": 0, "conduction_spin_splitting_meV": 0, "conduction_spin_splitting_coefficient_α_eV_Å": 0}, "ground_state": {"method": "r²SCAN+rVV10", "program": "dft", "energy_above_hull_meV_per_atom": 41, "magnetic_order": "none"}, "notes_on_the_results": {"notes": ["Without the coupling, neither edge is a threefold level that lies clear of the other bands, so no split-off energy is given."]}, "run_times": {"this_property": ["r²SCAN single point, 2 runs (5 atoms): 4 s (100 k-points) and 6 s (448 k-points) on 4 vCPUs (Intel Xeon).", "r²SCAN single point with band energies, 3 runs (5 atoms, 100 k-points): from 4 s (bands at 21 k-points) to 10 s (bands at 22 k-points) on 4 vCPUs (Intel Xeon), summing to 21 s.", "r²SCAN+SOC single point with band energies (5 atoms, 100 k-points, with a search for the band edges over many further k-points): 6 s on 16 vCPUs (Intel Xeon).", "Together these used 3.7 vCPU-minutes."]}}